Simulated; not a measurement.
{"formula": "YNiGa2Al2", "space_group": "Cmcm", "property": "plasma frequency and Fermi velocity", "method": {"name": "r²SCAN", "program": "The DFT code and BoltzTraP2 26.3.1", "known_error": "In our tests on 28 metals, its plasma frequencies missed the measured ones by 13% in the median and were mostly too high, most of all in the magnets Fe and FeSn, at 1.7 and 2.6 times the measured."}, "notes": ["BoltzTraP2 interpolated the bands from 1224 irreducible k-points. The sums over the Fermi surface are at 300 K, without spin–orbit coupling. The plasma frequency is Drude's, unscreened. All electrons are taken to have one mean free path λ, which isn't calculated. Correlations that make electrons heavier are left out."], "values": {"plasma_frequency_eV": 4.38, "rms_fermi_velocity_1e5_m_per_s": 6.15, "resistivity_times_mean_free_path_1e-16_ohm_m2": 17.2, "lowest_plasma_frequency_eV": 3.06, "highest_plasma_frequency_eV": 5.07, "resistivity_times_mean_free_path_along_best_axis_1e-16_ohm_m2": 13.1, "resistivity_times_mean_free_path_along_worst_axis_1e-16_ohm_m2": 30.9}, "structure": {"cell": {"a": 4.02, "b": 15.195, "c": 6.664}, "sites": [["Y", "4c", 0, 0.385, 0.25], ["Ni", "4c", 0, 0.7271, 0.25], ["Ga", "4a", 0, 0, 0], ["Ga", "4c", 0, 0.5755, 0.25], ["Al", "8f", 0, 0.1901, 0.0541]], "relaxed_in": "r²SCAN", "starting_structure": "a calculated one from the Open Quantum Materials Database"}, "ground_state": {"method": "r²SCAN", "program": "dft", "energy_above_hull_meV_per_atom": 50, "magnetic_order": "none"}, "notes_on_the_results": {"notes": ["The plasma frequency is 5.07 eV along a, 4.75 along c and 3.06 along b, with a root mean square of 4.38. On their own k-mesh, these sums have 0.33 states per eV and atom at the Fermi level.", "The resistivity times λ is 13.1 × 10⁻¹⁶ Ω m² along a, 15.2 along c and 30.9 along b, with a harmonic mean of 17.2."]}, "run_times": {"this_property": ["r²SCAN single point with band energies, 7 runs (12 atoms, 240 k-points): from 7 s (bands at 80 k-points) to 29 s (bands at 1,224 k-points) on 16 vCPUs (AMD EPYC), summing to 1.8 min.", "BoltzTraP2, band interpolation and Boltzmann transport, 4 runs (12 atoms, 7 bands): from 8 s (201 irreducible k-points) to 17 s (1,224 irreducible k-points) on 4 vCPUs (AMD EPYC), summing to 44 s.", "Together these used 31 vCPU-minutes."]}}